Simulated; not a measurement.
{"conductor": "NiSi (MnP type)", "space_group": "Pnma (62)", "shape": "a free-standing (001) film with both faces ending in Si that, as cut, lies 0.59 Å above the next layer, of Ni", "atoms_in_the_bare_cut's_repeat": "Ni8Si8", "cover_on_the_upper_face": "Cl", "nominal_thickness_nm_at_r²SCAN's_lattice": 1.11, "series": ["The (001) films of NiSi (MnP type) with both faces ending in Si that, as cut, lies 0.59 Å above the next layer, of Ni, with Cl on the upper face", "Covers on the 1.11 nm (001) film of NiSi (MnP type) with both faces ending in Si that, as cut, lies 0.59 Å above the next layer, of Ni"], "about": "The ballistic conductance counts the channels that are open along the current, with the atoms at rest. It's the most that this perfect periodic structure could pass, with ideal contacts, and isn't a resistivity: a real line conducts far less once it's longer than a mean free path, and roughness can scatter its surface's states most.", "method": "Plane-wave PAW DFT in VASP, in r²SCAN, PBEsol and RPBE, at 450 eV, with the datasets Si, Cl and Ni, about 13 Å of vacuum and no dipole correction. The structure is r²SCAN's, and in PBEsol and RPBE it's scaled evenly to that method's own bulk volume, without being relaxed again. The self-consistent run, which gives the work function, has a Gaussian smearing of 0.06 eV, and k-points that span 60 Å or more. In its fixed potential we took the bands and their slopes at 126 k-points in r²SCAN. Our own script then continued each level linearly across its cell of that mesh, found the chemical potential at 300 K, and averaged the number of open channels over the electrons' energies. The bulk's values are calculated likewise, along the same direction. The nominal thickness is that of a layer that holds the conductor's atoms at the bulk's mean volume for an atom. The adsorption energy is over the bare film and half of a molecule of Cl2, at 0 K and with no zero-point energy, so a negative one binds. 1 fΩ m² is 10⁻¹⁵ Ω m², and one quantum is 77.5 µS.", "structure_found_by": "It's a flat cut through the crystal. It keeps r²SCAN's bulk lattice along its plane, in the shortest repeat. PBEsol relaxed all its atoms, both as cut and from a shaken start with no symmetry. The shaken one ended no lower, to within 6 meV, so r²SCAN then relaxed the other. Longer repeats and other packings weren't searched, so it needn't be the lowest form, and a real film might reconstruct or break up. One Cl atom in each repeat was then set on the upper face at 6 places in turn, and the whole film was shaken and relaxed in PBEsol. Those ended up to 0.00 eV apart, and r²SCAN relaxed the lowest, in any symmetry that it nearly had and that cost it no energy. Other coverages, other orders and starts beneath the face weren't tried. The cover has one atom in each repeat of the bare film, or 5.9 per nm². It's perfectly ordered, so it changes the bands but scatters nothing. Its atoms lie 3.3 Å apart, in rows that are 5.1 Å apart and run at 0° to [010] and 90° to [100]. r²SCAN's relaxation has 0.1 eV of smearing, and k-points that span 40 Å or more. With those it also tried a start with parallel moments and one with mixed signs. No moment of 0.1 μB stayed that lowers the cell by 3 meV, so the final runs start with no spin.", "tests": "Our sums gave free electrons' exact conductance within 1% in one, two and three dimensions, but they can miscount at a node or a small gap, usually upwards, unless the mesh there is very fine. Several metals' bulk conductances are within about 1% of those that a second code, our DFT code, gave by another method, and CoSi's and CuAl2's within 3%. A finer mesh moved most tested bulks' by at most about 1%. In seven films, of Cu, Ru, Mo, NiAl, MoP, CoSi and NbAs, a cutoff of 600 eV, 5 Å more vacuum, denser k-points or a finer mesh for the bands moved r²SCAN's conductance by at most 1.1%, its excess energy by 0.4% and its work function by 0.03 eV (0.7%). ", "lab_check": "The conductance hasn't been checked against measurements. The work functions missed our check, on 24 clean faces of ten elements, in films of 1.5 nm or more, against Derry, Kern and Worth's recommended values (as arXiv:1902.07811 quotes them). On average r²SCAN's were 0.28 eV (5.9%) off, PBEsol's 0.20 eV (4.2%) and RPBE's 0.41 eV (8.7%), mostly too low, where our mark was 5%. Their changes between faces were 38 to 43% off, against a mark of 35%, though about 89% had the right sign.", "results": {"r²SCAN": {"ballistic_conductance_along": {"[010]": {"in_quanta_of_2e2_over_h_per_nm_of_width": 8.32, "per_area_of_the_cross_section_per_fOhm_m2": 0.578, "the_bulk's_per_fOhm_m2": 0.566, "over_the_bulk's": 1.02, "over_the_bare_film's": 1.11, "quanta_with_the_chemical_potential_shifted_by_eV": {"-0.2": 7.63, "-0.1": 8.07, "+0.1": 7.83, "+0.2": 7.55}, "conductivity_over_the_bulk's_if_all_states_had_one_lifetime": 0.848}, "[100]": {"in_quanta_of_2e2_over_h_per_nm_of_width": 6.53, "per_area_of_the_cross_section_per_fOhm_m2": 0.454, "the_bulk's_per_fOhm_m2": 0.647, "over_the_bulk's": 0.701, "over_the_bare_film's": 1.0, "quanta_with_the_chemical_potential_shifted_by_eV": {"-0.2": 5.5, "-0.1": 5.93, "+0.1": 6.77, "+0.2": 7.02}, "conductivity_over_the_bulk's_if_all_states_had_one_lifetime": 0.418}}, "density_of_states_at_the_chemical_potential_per_eV_and_atom_of_the_conductor": 0.379, "the_bulk's_density_of_states": 0.248, "mean_of_the_two_faces'_work_functions_eV": 4.82, "adsorption_energy_eV_per_atom": -2.44}, "PBEsol": {"lengths_scaled_by": 0.9976, "ballistic_conductance_along": {"[010]": {"in_quanta_of_2e2_over_h_per_nm_of_width": 8.51, "per_area_of_the_cross_section_per_fOhm_m2": 0.593, "the_bulk's_per_fOhm_m2": 0.577, "over_the_bulk's": 1.03, "over_the_bare_film's": 1.12, "quanta_with_the_chemical_potential_shifted_by_eV": {"-0.2": 7.68, "-0.1": 8.28, "+0.1": 7.8, "+0.2": 7.46}, "conductivity_over_the_bulk's_if_all_states_had_one_lifetime": 0.859}, "[100]": {"in_quanta_of_2e2_over_h_per_nm_of_width": 6.58, "per_area_of_the_cross_section_per_fOhm_m2": 0.458, "the_bulk's_per_fOhm_m2": 0.654, "over_the_bulk's": 0.701, "over_the_bare_film's": 1.03, "quanta_with_the_chemical_potential_shifted_by_eV": {"-0.2": 5.59, "-0.1": 5.98, "+0.1": 6.74, "+0.2": 7.0}, "conductivity_over_the_bulk's_if_all_states_had_one_lifetime": 0.418}}, "density_of_states_at_the_chemical_potential_per_eV_and_atom_of_the_conductor": 0.402, "the_bulk's_density_of_states": 0.258, "mean_of_the_two_faces'_work_functions_eV": 4.8, "adsorption_energy_eV_per_atom": -2.26}, "RPBE": {"lengths_scaled_by": 1.0158, "ballistic_conductance_along": {"[010]": {"in_quanta_of_2e2_over_h_per_nm_of_width": 8.39, "per_area_of_the_cross_section_per_fOhm_m2": 0.574, "the_bulk's_per_fOhm_m2": 0.563, "over_the_bulk's": 1.02, "over_the_bare_film's": 1.1, "quanta_with_the_chemical_potential_shifted_by_eV": {"-0.2": 7.73, "-0.1": 8.14, "+0.1": 7.72, "+0.2": 7.66}, "conductivity_over_the_bulk's_if_all_states_had_one_lifetime": 0.87}, "[100]": {"in_quanta_of_2e2_over_h_per_nm_of_width": 6.32, "per_area_of_the_cross_section_per_fOhm_m2": 0.433, "the_bulk's_per_fOhm_m2": 0.637, "over_the_bulk's": 0.679, "over_the_bare_film's": 1.04, "quanta_with_the_chemical_potential_shifted_by_eV": {"-0.2": 5.55, "-0.1": 5.85, "+0.1": 6.54, "+0.2": 6.91}, "conductivity_over_the_bulk's_if_all_states_had_one_lifetime": 0.414}}, "density_of_states_at_the_chemical_potential_per_eV_and_atom_of_the_conductor": 0.406, "the_bulk's_density_of_states": 0.276, "mean_of_the_two_faces'_work_functions_eV": 4.74, "adsorption_energy_eV_per_atom": -2.06}}, "agreement_on_the_conductance_per_area": {"[010]": {"range_across_methods_as_percent_of_their_mean": 3, "it_is": "within 3% of the bulk's in at least one method"}, "[100]": {"range_across_methods_as_percent_of_their_mean": 6, "it_is": "below the bulk's in every method"}}, "inside_the_film": {"about": "In r²SCAN. The shares of the conductance along [010] weigh each state by its projections on the atoms' spheres, which favour d orbitals.", "layers": 16, "spacings_of_the_top_layers_in_the_bulk_and_here_A": [[0.588, 0.641], [0.681, 0.598], [0.588, 0.448]], "the_cover": {"atoms_per_nm2": 5.9, "height_over_the_conductor's_highest_atom_A": 2.03, "bonds_within_1.25_times_its_shortest_A": {"Si": [2.06]}, "percent_of_the_conductance": 1.5}, "percent_of_the_conductance_by_layer_from_the_top": [["Si", 2.7], ["Ni", 11.9], ["Ni", 8.1], ["Si", 2.2], ["Si", 2.3], ["Ni", 8.7], ["Ni", 8.8], ["Si", 2.2], ["Si", 2.0], ["Ni", 9.4], ["Ni", 9.0], ["Si", 2.1], ["Si", 2.4], ["Ni", 9.6], ["Ni", 12.3], ["Si", 4.8]]}, "structure_in_r²SCAN": {"repeat_A": [[3.3378, 0.0, 0.0], [0.0, 5.1166, 0.0]], "currents'_directions": {"[010]": [1.0, 0.0, 0.0], "[100]": [0.0, -1.0, 0.0]}, "atoms_A": [["Si", 4.068, -0.817, 7.717], ["Ni", 2.399, -2.3, 8.137], ["Ni", 2.399, 0.205, 8.765], ["Si", 4.068, -3.343, 9.252], ["Si", 2.399, -1.475, 10.279], ["Ni", 4.068, 0.11, 10.83], ["Ni", 4.068, -2.462, 11.507], ["Si", 2.399, -4.063, 12.106], ["Si", 4.068, -0.78, 13.023], ["Ni", 2.399, -2.386, 13.636], ["Ni", 2.399, 0.157, 14.276], ["Si", 4.068, -3.377, 14.831], ["Si", 2.399, -1.477, 15.908], ["Ni", 4.068, 0.074, 16.356], ["Ni", 4.068, -2.59, 16.955], ["Si", 2.399, -4.15, 17.595], ["Cl", 2.399, 0.654, 19.629]]}, "run_times": ["r²SCAN relaxation of a bulk crystal, in VASP, 2 runs (8 atoms): 88 to 351 s each on 16 vCPUs (AMD EPYC).", "r²SCAN bands of a bulk crystal, in VASP (8 atoms): 718 s on 32 vCPUs (AMD EPYC).", "PBEsol relaxation of a bulk crystal, in VASP, which ended unfinished (8 atoms): 273 s on 16 vCPUs (AMD EPYC).", "PBEsol relaxation of a bulk crystal, in VASP (8 atoms): 122 s on 16 vCPUs (AMD EPYC).", "PBEsol bands of a bulk crystal, in VASP (8 atoms): 364 s on 32 vCPUs (AMD EPYC).", "RPBE relaxation of a bulk crystal, in VASP, which ended unfinished (8 atoms): 314 s on 16 vCPUs (AMD EPYC).", "RPBE relaxation of a bulk crystal, in VASP (8 atoms): 87 s on 16 vCPUs (AMD EPYC).", "RPBE bands of a bulk crystal, in VASP (8 atoms): 421 s on 32 vCPUs (AMD EPYC).", "PBEsol relaxation of a film, in VASP, 9 runs (16 to 17 atoms): 110 to 2,168 s each on 16 vCPUs (AMD EPYC, Intel Xeon).", "r²SCAN relaxation of a film, in VASP, 2 runs (16 to 17 atoms): 546 to 1,265 s each on 16 vCPUs (AMD EPYC, Intel Xeon).", "r²SCAN single point of a film, in VASP, 5 runs (16 to 17 atoms): 432 to 1,070 s each on 16 vCPUs (AMD EPYC, Intel Xeon).", "r²SCAN bands of a film, in VASP, 2 runs (16 to 17 atoms): 1,664 to 1,925 s each on 16 vCPUs (AMD EPYC).", "r²SCAN single point of a bulk crystal, in VASP (8 atoms): 356 s on 16 vCPUs (Intel Xeon).", "PBEsol bands of a film, in VASP, 2 runs (16 to 17 atoms): 540 to 922 s each on 16 vCPUs (AMD EPYC, Intel Xeon).", "PBEsol single point of a bulk crystal, in VASP (8 atoms): 287 s on 16 vCPUs (Intel Xeon).", "RPBE bands of a film, in VASP, 2 runs (16 to 17 atoms): 882 to 1,203 s each on 16 vCPUs (AMD EPYC, Intel Xeon).", "RPBE single point of a bulk crystal, in VASP (8 atoms): 151 s on 16 vCPUs (AMD EPYC).", "PBEsol relaxation of a film, in VASP, which ended unfinished, 4 runs (17 atoms): 2,333 to 2,703 s each on 16 vCPUs (AMD EPYC).", "r²SCAN relaxation of a molecule, in VASP, 2 runs (2 atoms): 20 to 36 s each on 16 vCPUs (Intel Xeon).", "r²SCAN single point of a molecule, in VASP (2 atoms): 18 s on 16 vCPUs (AMD EPYC).", "PBEsol single point of a film, in VASP (16 atoms): 178 s on 16 vCPUs (AMD EPYC).", "PBEsol relaxation of a molecule, in VASP, 2 runs (2 atoms): 10 to 11 s each on 16 vCPUs (Intel Xeon).", "PBEsol single point of a molecule, in VASP (2 atoms): 6 s on 16 vCPUs (Intel Xeon).", "RPBE single point of a film, in VASP (16 atoms): 309 s on 16 vCPUs (AMD EPYC).", "RPBE relaxation of a molecule, in VASP, 2 runs (2 atoms): 8 to 14 s each on 16 vCPUs (AMD EPYC).", "RPBE single point of a molecule, in VASP (2 atoms): 9 s on 16 vCPUs (AMD EPYC)."]}